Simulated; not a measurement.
{"material": "P4mm BaTiO₃(100), distorted by relaxation, on Fm-3m Ni(100)", "what": "A dielectric film's permittivity, and the inverse capacitance of its ideal interface, calculated in r²SCAN+rVV10", "check_against_measurements": "The interface capacitance from this method failed its check against measurements, so it is only an ideal, abrupt interface's and shouldn't be taken for a real device's. On six measured capacitors it did worse than guessing, being about 60 m²/F too low for two of amorphous Al₂O₃, for which sapphire stood in, and from 7 too low to 9 too high for the others. The permittivities were far better than guessing, but also missed the bars that were set beforehand: the static one through a few crystals with soft modes, and the electronic one narrowly.", "cell": {"method": "Both lattices are from r²SCAN+rVV10 in VASP, and the electrode is strained to fit the film. This is the pair's smallest fit, whose faces needn't be those that would grow. The learned potential PET-MAD, with D3's dispersion, relaxed 32 placings and chose the endings and how the two lie. The potential has no spin, so it held the electrode rigid, with stand-ins for any Fe or Co. r²SCAN+rVV10 in our DFT code then relaxed the stack to 0.01 eV/Å, within any symmetry that it nearly had, and with the electrode's last 3 Å held where that potential left it. In DFT the electrode started as a ferromagnet. It wasn't searched for unstable modes, and nothing tests whether the two would react.", "film": {"bulk_lattice_lengths_A": [3.976, 3.976, 4.038], "atoms": 60, "thickness_between_outer_atoms_A": 21.9, "plane_at_the_interface_before_relaxing": "2 Ti and 4 O"}, "electrode": {"bulk_lattice_lengths_A": [3.469, 3.469, 3.469], "atoms": 30, "thickness_between_outer_atoms_A": 8.4, "plane_at_the_interface_before_relaxing": "5 Ni", "strain_in_the_plane": "+4.1% and +2.5%"}, "shortest_distance_across": "1.93 Å, from the electrode's Ni to the film's O"}, "warnings": ["Some of these results are doubtful; see the notes after them."], "with_frozen_ions": {"method": "r²SCAN+rVV10, with electrons and then holes drawn in by a charged sheet over the film. The ions are frozen.", "program": "our DFT code", "no_value": "The gate changed the filling of the film's own levels by more than our limit, which is 2% of the added carriers, with both electrons and holes. That says nothing of a real stack's leakage, since this functional's gaps are too narrow and the levels may belong to the film's cut faces."}, "bulk_crystal": {"method": "The dielectric response of the film's bulk crystal in r²SCAN+rVV10, along the film's normal, at 0 K and in a fixed cell", "program": "our DFT code", "known_error": "Against measurements, the electronic value was 5% too high on average (41 crystals). The static one was a median of 5% off (43), but up to 60% too high where a mode is soft, and over three times too high in rutile.", "why_null": "The crystal has an unstable mode at 0 K, and so no static permittivity.", "pressure_at_this_lattice_GPa": 0.0, "static_permittivity": null, "electronic_permittivity": 5.81}, "structure": {"about": "As relaxed above. The first 60 atoms are the film's.", "cell_in_the_plane_A": [[3.976, 4.038], [-3.976, 4.038]], "symbols": "Ba O Ti O O Ba O Ti O O Ba O Ti O O Ba O Ti O O Ba O Ti O O Ba O Ti O O Ba O Ti O O Ba O Ti O O Ba O Ti O O Ba O Ti O O Ba O Ti O O Ba O Ti O O Ni Ni Ni Ni Ni Ni Ni Ni Ni Ni Ni Ni Ni Ni Ni Ni Ni Ni Ni Ni Ni Ni Ni Ni Ni Ni Ni Ni Ni Ni", "positions_A": "0.01 -0.02 38.15; -1.98 6.02 38.19; 2.00 2.01 36.32; 1.99 4.00 36.28; 0.00 1.99 36.27; 0.01 0.00 34.25; -1.99 6.01 34.22; 2.03 2.08 32.30; 1.98 3.94 32.25; -0.02 1.96 32.25; 0.00 0.00 30.27; -1.98 5.99 30.24; 1.94 2.08 28.31; 2.00 3.93 28.26; 0.04 1.95 28.26; -0.01 -0.01 26.29; -1.97 5.99 26.25; 1.94 2.07 24.33; 2.00 3.92 24.28; 0.04 1.94 24.28; -0.01 -0.02 22.31; -1.96 5.98 22.27; 1.94 2.06 20.36; 2.02 3.91 20.30; 0.04 1.95 20.29; 3.98 4.00 18.31; -1.97 5.98 18.30; 1.99 1.99 16.41; 1.77 3.91 16.29; 0.03 1.69 16.27; 0.01 4.02 38.15; 1.99 6.02 38.19; -1.98 2.01 36.32; -1.98 4.00 36.28; 0.00 6.03 36.27; 0.01 4.03 34.25; 1.99 6.01 34.22; -1.94 2.08 32.30; -2.00 3.94 32.25; -0.02 6.00 32.25; 0.00 4.04 30.27; 1.99 5.99 30.24; -2.04 2.08 28.31; -1.97 3.93 28.26; 0.04 5.99 28.26; -0.01 4.03 26.29; 2.01 5.99 26.25; -2.04 2.07 24.33; -1.97 3.92 24.28; 0.04 5.98 24.28; -0.01 4.02 22.31; 2.01 5.98 22.27; -2.03 2.06 20.35; -1.98 3.91 20.30; 0.05 5.96 20.29; 0.01 4.00 18.32; 2.02 5.98 18.27; -1.97 2.01 16.33; -1.74 3.96 16.29; 0.00 6.21 16.29; -2.77 3.55 6.00; 0.41 1.12 7.67; -2.77 3.54 9.36; 0.42 1.14 11.01; -2.81 3.63 12.67; 0.31 1.22 14.42; -0.38 2.74 6.00; -1.18 4.35 7.67; -0.39 2.74 9.36; -1.19 4.36 11.00; -0.30 2.80 12.67; -1.28 4.25 14.44; 0.41 5.16 6.00; -0.38 6.78 7.67; 0.42 5.16 9.36; -0.39 6.76 11.01; 0.33 5.10 12.67; -0.27 6.67 14.43; 2.80 4.35 6.00; 2.00 5.97 7.67; 2.80 4.36 9.36; 2.00 5.97 11.06; 2.85 4.27 12.67; 2.01 5.97 13.97; -1.97 5.97 6.00; 1.21 3.55 7.67; -1.97 5.97 9.34; 1.22 3.54 11.00; -1.97 5.97 12.74; 1.31 3.67 14.43"}, "notes_on_the_results": {"warnings": ["In the film's middle, bonds have changed by 0.05 Å rms and the spacing by +0.2%. So it is no longer quite the named crystal."]}, "run_times": ["structure search with the learned potential PET-MAD and D3 (90 atoms): 376 s on 16 vCPUs (AMD EPYC).", "r²SCAN+rVV10 relaxation of the stack in our DFT code, with no result: 6,712 s on 16 vCPUs (Intel Xeon).", "r²SCAN+rVV10 relaxation of the stack in our DFT code (90 atoms): 1,715 s on 32 vCPUs (AMD EPYC).", "r²SCAN+rVV10 gating of the stack with frozen ions in our DFT code, 2 runs (90 atoms): 1,787 to 4,057 s each on 60 vCPUs (AMD EPYC, Intel Xeon).", "r²SCAN+rVV10 dielectric response of the bulk crystal in our DFT code (5 atoms): 34 s on 16 vCPUs (AMD EPYC)."]}